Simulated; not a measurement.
{"formula": "Sc2HfIr3Ge3", "space_group": "Amm2", "property": "Mössbauer parameters", "of": {"nucleus": "193Ir"}, "method": {"name": "r²SCAN", "program": "dft", "known_error": "These runs use's own PAW data, which differ from the ground state's."}, "notes": ["Spin–orbit coupling is left out, which can move the gradients at and beside Hf and Ir. In our tests it moved some heavy elements' by next to nothing, and Bi's in Bi₂Se₃ by over half."], "structure": {"cell": {"a": 3.92, "b": 11.423, "c": 6.587}, "sites": [["Sc", "4d", 0, 0.2122, 0], ["Hf", "2a", 0, 0, 0.3632], ["Ir", "2b", 0.5, 0, 0.0356], ["Ir", "4e", 0.5, 0.1213, 0.6631], ["Ge", "2a", 0, 0, 0.7911], ["Ge", "4e", 0.5, 0.1685, 0.2873]], "relaxed_in": "r²SCAN", "starting_structure": "a calculated one from the Open Quantum Materials Database"}, "values": {"sites": {"Ir1": {"isomer_shift_mm_per_s": -0.1, "quadrupole_splitting_mm_per_s": 0.32, "Vzz_1e21_V_per_m2": 2.03, "asymmetry": 0.43, "Vzz_axis": "along a"}, "Ir2": {"isomer_shift_mm_per_s": -0.19, "quadrupole_splitting_mm_per_s": 0.82, "Vzz_1e21_V_per_m2": 4.94, "asymmetry": 0.7, "Vzz_axis": "along a"}}, "mean_isomer_shift_mm_per_s": -0.16}, "ground_state": {"method": "r²SCAN", "program": "dft", "energy_above_hull_meV_per_atom": 0, "magnetic_order": "none"}, "notes_on_the_results": {"notes": ["The parameters are for atoms at rest. Velocities are for the γ ray of 73 keV. The splitting has the sign of eQVzz, for the ground level's tabulated quadrupole moment Q of +751 mb (Stone, IAEA, INDC(NDS)-0833, 2021). A site's number counts its element's sites in the structure's order.", "By Löwdin's projections in the DFT code, Ir1's d orbitals hold 8.05 electrons, and dxy + dx²−y² − (dxz + dyz)/2 − dz² is −0.18, with z along the axis of Vzz; Ir2's d orbitals hold 8.06 electrons, and dxy + dx²−y² − (dxz + dyz)/2 − dz² is −0.19, with z along the axis of Vzz. These counts move charge from anions to cations, so they compare only between sites with like neighbours, and to about 0.03 electron. A positive imbalance makes Vzz more positive, but uneven p orbitals, which aren't counted, often outweigh it.", "The isomer shift is against Ir metal, from the density at the nucleus by a straight line that is fitted to the measured shifts of 7 sites. So few sites make the known error itself unsure, and five of them are complex ions, which we calculated in salts of our own choice."]}, "run_times": {"this_property": ["r²SCAN single point with electric field gradients (9 atoms, 2,720 k-points): 5.4 min on 4 vCPUs (Intel Xeon).", "r²SCAN single point with electric field gradients on a coarser k-mesh as a check (9 atoms, 1,280 k-points): 3.1 min on 4 vCPUs (Intel Xeon).", "r²SCAN single point (9 atoms, 648 k-points): 60 s on 4 vCPUs (AMD EPYC).", "Together these used 38 vCPU-minutes."]}}